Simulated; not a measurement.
{"formula": "HgIn2Te4", "space_group": "I-42m", "property": "the elastic constants, and the bulk, shear and Young's moduli", "method": {"name": "small strains, starting from the crystal as relaxed in LDA", "program": "our DFT code", "run_in": "LDA", "as_run": ["Our DFT code strained the relaxed crystal, in LDA."], "in_general": "The cell is strained slightly along each independent direction, its atoms are relaxed, and the elastic constants are read from the stresses, in the ground state's own method and magnetic order. The moduli are Hill's means for a dense polycrystal at 0 K. They say how a perfect crystal gives at first, and nothing of when it yields or breaks. Our DFT code, VASP or ABINIT gives the forces and stresses, and our own scripts fit the constants to them. Outside our DFT code they also relax the atoms, and they correct VASP's stress for its cutoff.", "caveats": ["Two orderings of Hg and In have been reported. This is the one in I-42m, and the one in I-4 is calculated apart."]}, "notes": ["Our DFT code strained the relaxed crystal, in LDA."], "structure": {"cell": {"a": 6.107, "c": 12.384}, "sites": [["Hg", "2a", 0, 0, 0], ["In", "4d", 0, 0.5, 0.25], ["Te", "8i", 0.2841, 0.2841, 0.1098]], "relaxed_in": "LDA", "starting_structure": "a guess, made by ordering Hg and In as in a defect stannite, in the cell of an entry of the Crystallography Open Database"}, "values": {"bulk_modulus_in_GPa": 33, "shear_modulus_in_GPa": 16, "Young's_modulus_in_GPa": 42}, "notes_on_the_results": {"notes": ["Elastic constants in GPa (atoms relaxed under strains of about 1%, x along a and y in the plane of a and b): C₁₁ = 46.8, C₁₂ = 29.9, C₁₃ = 24.2, C₃₃ = 44.4, C₄₄ = 20.6, C₆₆ = 27.0.", "A polycrystal, by Hill's mean: bulk modulus 32.6 GPa, shear modulus 16.1 GPa, Young's modulus 41.6 GPa, Poisson's ratio 0.29."]}, "run_times": {"this_calculation": ["Our DFT code, LDA relaxation in a fixed cell for the elastic constants, 4 runs (7 atoms, 11×11×11 k-mesh): from 48 s to 86 s (both of those: 5 steps) on 16 vCPUs (AMD EPYC), summing to 4.0 min."]}}